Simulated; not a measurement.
{"formula": "Sn2TeSe6", "space_group": "C2/m", "property": "band gap under pressure", "method": {"name": "r²SCAN+rVV10, from cells of slightly less and more volume with the shape and atoms relaxed, at 0 K", "program": "dft", "known_error": "In our tests of r²SCAN on nine mostly stiff crystals without moments, the gap's dE/d ln V was on average 1.0 eV from the measured one and its dE/dP 7 meV per GPa, though a soft crystal's error per GPa can be many times that."}, "notes": ["Its molecules, chains or layers are only weakly bound to one another, so the modulus, and any slope per GPa, is rough.", "The slopes leave out spin–orbit coupling, which can change them."], "caution": "The crystal's structure or ground state is in some doubt; see the notes after the results.", "structure": {"cell": {"a": 16.674, "b": 3.864, "c": 7.734, "beta": 103.06}, "sites": [["Sn", "4i", 0.3327, 0, 0.6649], ["Te", "2a", 0, 0, 0], ["Se", "4i", 0.1725, 0, 0.0898], ["Se", "4i", 0.166, 0, 0.5824], ["Se", "4i", 0.5002, 0, 0.7376]], "relaxed_in": "r²SCAN+rVV10", "starting_structure": "a calculated one from the Alexandria database"}, "values": {"gap_slope_with_pressure_meV_per_GPa": -126, "gap_slope_with_log_volume_eV": 3.03, "least_direct_gap_slope_with_log_volume_eV": 2.03, "hydrostatic_bulk_modulus_GPa": 24.1}, "ground_state": {"method": "r²SCAN+rVV10", "program": "dft", "energy_above_hull_meV_per_atom": 8, "band_gap_eV": 0.3, "band_gap_with_spin_orbit_eV": 0.3, "magnetic_order": "none"}, "notes_on_the_results": {"notes": ["With 1% less and more volume (steps of 0.01 in ln V), and the shape and atoms relaxed, the pressure changes by +0.25 and −0.23 GPa, which is a bulk modulus of 24.1 GPa. Each 1% of volume changes a by 0.46%, b by 0.11% and c by 0.56%, and the angles too.", "The r²SCAN+rVV10 gap changes by −30 meV when squeezed and by +30 meV when stretched, so dE/d ln V is 3.03 eV and dE/dP is −125.6 meV per GPa.", "The least direct gap changes by −21 meV when squeezed and by +20 meV when stretched, so its dE/d ln V is 2.03 eV and its dE/dP is −84.4 meV per GPa.", "The remaining notes are on the crystal's structure and ground state.", "In r²SCAN+rVV10, a gap as narrow as this crystal's is often half the real one, or less."]}, "run_times": {"this_property": ["r²SCAN+rVV10 relaxation in a fixed cell, 7 runs (9 atoms, 160 k-points): from 9 s (1 step) to 20 s (4 steps) on 16 vCPUs (AMD EPYC), summing to 1.8 min.", "r²SCAN+rVV10 single point with band energies, 3 runs (9 atoms, 96 k-points, bands at 50 k-points): 10 to 11 s each on 16 vCPUs (AMD EPYC), summing to 31 s.", "Together these used 37 vCPU-minutes."]}}